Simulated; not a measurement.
{"property": "binding of a point defect to a dislocation", "host": "GaAs", "host_structure": "zinc-blende", "dislocation": "Frank partial of vacancy type", "burgers_vector": "1/3⟨111⟩, 3.27 Å long", "line": "⟨110⟩", "fault_plane": "{111}", "core": "Ga core", "form": "a bonding that the learned potential proposed, split or spread over 8 Å", "defect": "Ni in place of Ga", "series": ["Substitutes for Ga, and its vacancy, at the Frank partial of vacancy type (Ga core) in GaAs, by defect", "Ni in place of Ga at the dislocations of GaAs, by dislocation"], "definition": "The defect's energy in the perfect crystal less that at its best place found at the core, each over the same cell without it, so that a positive value means attraction. The defect is defined by the atoms added and removed, and may take any shape. The main value has the Fermi level at the middle of each method's own gap, and on each side the charge that HSE06 makes stable there, among those found. The cores' own bands keep their filling.", "cell": "A periodic cell of 616 atoms, 16.0 Å long along the line, has two straight dislocations of opposite sign, joined by a ribbon of intrinsic stacking fault. Each lies 18 Å from the nearest other, and the cell was strained to cancel its mean stress, except along the line. The two cores are chemically unlike, and can carry opposite charges, which shifts each one's electrostatic potential. One dislocation takes the defect.", "method": "Plane-wave PAW DFT in our DFT code, at 0 K, with no vibrations or spin–orbit coupling. Every run has a cutoff of 330 eV (the middle of its fade, and below the program's default for many elements), with our DFT code's larger frozen core for As, and Gaussian smearing of 0.01 eV. r²SCAN relaxed the structures, at its own lattice. The values in HSE06 and a dielectric-dependent r²SCAN hybrid (8.6% exact exchange, which is 1/ε∞ in r²SCAN) are single points on those. Each supercell's energy follows our DFT code's search for lower electronic states, magnetic ones included. The reference is a perfect supercell of 576 atoms with the same length along the line. Forces are under 0.02 eV/Å, at the k-point (¼, ¼, ¼). Charged cells have Kumagai and Oba's correction, with r²SCAN's static permittivity (a mean of 13.7), and the two cells are aligned by the potential at the atoms farthest from the cores. A charge counts only where our own test finds its carriers bound to the defect, and not spread through the cell or along a core. A carrier that only a hybrid's own relaxation would trap is missed.", "search": "At the core the learned potential PET-OMat made 62 relaxations, from unlike sites and from random leaps. At each charge of the main search another learned potential relaxed 42 starts. DFT relaxed 22 structures: the lowest of those and some sites picked for their strain or bonding, and at other charges its own lowest and some with a bond opened. The perfect crystal was searched likewise, with 4 in DFT.", "known_errors": "This kind of calculation missed its small check against measurements. In Si, r²SCAN binds neutral O 44% and neutral B 90% more strongly than measured, and neutral Au 53% more weakly, though measurements average over sites. A weaker check of sites, mostly against images of nitride alloys, passed with 9 of 10: in eight cases in GaN, AlN and diamond (four from one experiment) r²SCAN puts the solute on the observed side of the core, as its size alone would, and in GaN it picks the dislocation that gathers more Al, but not the one that gathers more Mg. Binding energies in other hosts, and the charge levels, are unchecked. In 15 repeats, a cell with 1.8 times the atoms changed r²SCAN's binding by 0.025 eV (3%) on average, and by up to 0.08 eV (20%) for a charged dopant in GaAs. In 5, a longer line changed it by 0.016 eV (1%) on average. In 29 random cases, two searches from different seeds, one twice as wide and neither with exchanges of atoms, gave main values within 0.05 eV in 25. For a vacancy and an interstitial in SiC they differed by 0.6 and 0.7 eV (19 and 66%). In 6 cases the energy at some charge differed by over 0.1 eV, so the other charges and the levels are less sure. On 67 bindings in 14 semiconductors, r²SCAN in VASP differed by 0.024 eV (2%) on average, and at most by 0.18 eV (43%), for Cu in InP. That leaves out five in which VASP ended in another spin state, and those in which it gave no value. In 58 tests of r²SCAN, PBEsol and RPBE on small cells, these settings gave forces within 0.5% of those at 600 eV with the default cores.", "charge": {"at_the_core": 0, "in_the_perfect_crystal": -1}, "binding_energy_eV": {"r²SCAN": 0.62, "HSE06": 0.57, "dielectric-dependent r²SCAN hybrid": 0.5}, "agreement": "All find attraction. They span 0.12 eV, or 21% of their mean size.", "by_charge": {"+1": {"r²SCAN at the core": "3 As + 3 Ga at 2.29–2.68 Å, 0.0 μB, but not stable while the clean core is neutral, so the core itself may hold these carriers", "r²SCAN in the perfect crystal": "leaves holes in a band"}, "0": {"r²SCAN at the core": "3 As + 2 Ga at 2.32–2.64 Å, 1.0 μB", "r²SCAN in the perfect crystal": "4 As at 2.35 Å, 3.0 μB", "binding_eV": {"r²SCAN": 0.81, "HSE06": 1.14}}, "−1": {"r²SCAN at the core": "2 As + 2 Ga at 2.26–2.41 Å, 0.0 μB", "r²SCAN in the perfect crystal": "4 As at 2.35–2.37 Å, 2.0 μB", "binding_eV": {"r²SCAN": 0.75, "HSE06": 0.43}}, "−2": {"r²SCAN at the core": "4 As + 1 Ga at 2.34–2.48 Å, 1.0 μB", "r²SCAN in the perfect crystal": "4 As at 2.32–2.35 Å, 1.0 μB, and metastable, as freeing carriers to a band gains 0.08 eV"}}, "charge_levels": {"about": "Transitions between the charges that count, in eV above the perfect crystal's valence edge, so with no shallow, hydrogen-like ones. HSE06 has only the charges that r²SCAN makes stable in or near its gap, at the core or in the crystal. The core's are given only within the window in which the clean core stays neutral, as judged by the clean array's bands and by opening a bond to trap two carriers.", "r²SCAN": {"crystal's_gap": 0.96, "in_the_perfect_crystal": {"0/−1": 0.29}, "window": [0.09, 0.85], "at_the_core": {"0/−1": 0.35, "−1/−2": 0.66}, "binding_eV_with_the_Fermi_level_at_the_window's_ends": [0.81, 0.94]}, "HSE06": {"crystal's_gap": 1.36, "in_the_perfect_crystal": {"0/−1": 0.11, "−1/−2": 1.26}, "window": [0.1, 1.22], "at_the_core": {"0/−2": 0.73}, "binding_eV_with_the_Fermi_level_at_the_window's_ends": [1.14, 1.01]}}, "by_place": {"about": "r²SCAN's binding at each unlike place that it relaxed, with the charge 0 there and in the perfect crystal. It leaves out 1 where the defect didn't hold that charge or the other dislocation changed, which may be lower.", "columns": ["x from the core's middle (Å)", "y", "the clean site's volume (% over the crystal's)", "nearest atoms", "binding (eV)"], "rows": [[0.2, -0.2, 9.4, "3 As + 2 Ga at 2.32–2.64 Å, with 1 μB, for 3 in the crystal", 0.81], [0.3, -0.2, 9.4, "3 As + 2 Ga at 2.33–2.64 Å, with 1 μB, for 3 in the crystal", 0.79], [-2.1, 0.1, -3.2, "4 As + 1 Ga at 2.31–2.69 Å, with 1 μB, for 3 in the crystal", 0.61], [0.6, 0.0, 9.4, "2 As + 2 Ga at 2.26–2.41 Å, with 1 μB, for 3 in the crystal", 0.59], [0.3, 0.0, 9.4, "3 As + 3 Ga at 2.31–2.64 Å, with 1 μB, for 3 in the crystal", 0.04], [-3.5, 3.4, -5.7, "4 As at 2.30–2.34 Å", 0.04], [-6.7, 13.2, -0.2, "4 As at 2.34–2.35 Å", 0.01, "between the dislocations"]]}, "structures_in_r²SCAN": {"about": "Of the main states. Atoms are given in Å from the guest, with z along the line, and at the core y normal to {111}. The crystal's nearest neighbours are 2.45 Å apart. A Löwdin charge depends on its basis, and suits only a comparison of the two places.", "clean_core": {"period_ang": 8.02, "in_8.02_ang_of_line": {"rings_of_3_4_5_or_7_atoms": {"4": 2, "5": 7, "7": 6}, "atoms_without_their_four_usual_neighbours": {"As bonded to 5 Ga": 2, "Ga bonded to 3 As and 1 Ga": 6}}, "shortest_and_longest_bonds_ang": {"Ga–As": [2.38, 2.72], "Ga–Ga": [2.4, 2.47]}, "least_and_greatest_bond_angle_deg": [75, 157]}, "at_the_core": {"ang_from_the_core's_middle": 0.3, "side": "level with its middle", "clean_site's_Voronoi_volume_percent_over_the_crystal's": 9.4, "clean_site's_neighbours": {"As": 3, "Ga": 1}, "electron's_potential_energy_at_the_clean_site_over_the_far_atoms'_eV": 0.0, "nearest_atoms": "3 As + 2 Ga at 2.32–2.64 Å", "ang_off_its_site": 0.54, "host_atoms_that_moved_over_0.3_bonds": 0, "Lowdin_charge_e": 0.67, "moment_added_to_the_cell_muB": 1.0, "guest's_Hirshfeld_moment_muB": 0.68, "atoms": ["Ni 0.00 0.00 0.00", "As 1.54 1.74 0.04", "Ga 1.44 -1.96 0.02", "As -1.27 -0.40 -2.04", "As -1.25 -0.39 2.06", "Ga -2.61 0.36 0.02", "Ga -0.32 3.26 0.75", "As -0.53 -3.49 0.01", "As -2.61 2.73 0.03", "Ga -1.64 -2.81 -2.03", "Ga -1.64 -2.80 2.05", "Ga 0.51 -0.10 -4.00", "Ga 0.51 -0.11 4.05", "Ga 2.82 2.51 -1.93", "Ga 2.90 2.39 1.99", "As 2.82 -2.56 -1.94", "As 2.82 -2.55 1.98"]}, "in_the_perfect_crystal": {"nearest_atoms": "4 As at 2.35–2.37 Å", "ang_off_its_site": 0.1, "host_atoms_that_moved_over_0.3_bonds": 0, "Lowdin_charge_e": 0.81, "moment_added_to_the_cell_muB": 2.0, "guest's_Hirshfeld_moment_muB": 1.25, "charge_correction_eV": 0.05, "atoms": ["Ni 0.00 0.00 0.00", "As 1.12 -0.80 1.90", "As -0.07 2.36 -0.14", "As -2.25 -0.73 -0.14", "As 1.03 -0.73 -2.01", "Ga 0.00 0.00 3.91", "Ga -1.17 3.26 1.85", "Ga 3.42 0.00 1.94", "Ga -3.47 0.01 1.85", "Ga 2.21 3.26 -0.10", "Ga 1.14 -3.23 1.94", "Ga -2.34 -3.18 -0.10", "Ga 3.36 0.01 -2.08", "Ga 1.11 -3.18 -2.08", "Ga -0.03 0.01 -4.07", "Ga -3.50 0.01 -2.08", "Ga -1.19 3.29 -2.08"]}}, "run_times": ["r²SCAN relaxation of the host alone in the dipole's cell, with a search for lower electronic states, in our DFT code (616 atoms): 56 s on one H200.", "a search of a defect's sites and shapes, with the learned potential PET-OMat, 2 runs (576 to 616 atoms): 169 to 337 s each on 16 vCPUs (AMD EPYC).", "r²SCAN relaxation of the defect in the dipole's cell, with a search for lower electronic states, in our DFT code, 22 runs (616 atoms): 101 to 245 s each on one H100.", "relaxations with a learned potential, and not DFT, 8 runs (576 to 616 atoms): 4 to 9 s each on one shared H100.", "r²SCAN relaxation of the host after the guest has left, in the dipole's cell, with a search for lower electronic states, in our DFT code, 2 runs (616 atoms): 61 to 70 s each on one H100.", "HSE06 single point of the defect in the dipole's cell, with a search for lower electronic states, in our DFT code, 4 runs (616 atoms): 194 to 763 s each on one H100.", "HSE06 single point of the host alone in the dipole's cell, with a search for lower electronic states, in our DFT code (616 atoms): 108 s on one H200.", "r²SCAN relaxation of carriers that the clean core traps, in the dipole's cell, with a search for lower electronic states, in our DFT code, 2 runs (616 atoms): 59 to 102 s each on one H200.", "HSE06 single point of carriers that the clean core traps, in the dipole's cell, with a search for lower electronic states, in our DFT code (616 atoms): 102 s on one H200.", "dielectric-dependent r²SCAN hybrid single point of the defect in the dipole's cell, with a search for lower electronic states, in our DFT code (616 atoms): 243 s on one H100.", "dielectric-dependent r²SCAN hybrid single point of the host alone in the dipole's cell, with a search for lower electronic states, in our DFT code (616 atoms): 134 s on one H200.", "r²SCAN relaxation of the host alone in the perfect supercell, with a search for lower electronic states, in our DFT code (576 atoms): 41 s on one H100.", "r²SCAN relaxation of the defect in the perfect supercell, with a search for lower electronic states, in our DFT code, 4 runs (576 atoms): 97 to 126 s each on one H100.", "HSE06 single point of the defect in the perfect supercell, with a search for lower electronic states, in our DFT code, 3 runs (576 atoms): 352 to 444 s each on one H100.", "HSE06 single point of the host alone in the perfect supercell, with a search for lower electronic states, in our DFT code (576 atoms): 87 s on one H200.", "dielectric-dependent r²SCAN hybrid single point of the defect in the perfect supercell, with a search for lower electronic states, in our DFT code (576 atoms): 342 s on one H100.", "dielectric-dependent r²SCAN hybrid single point of the host alone in the perfect supercell, with a search for lower electronic states, in our DFT code (576 atoms): 114 s on one H200."]}